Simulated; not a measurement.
{"material": "SrCdGe", "space_group": "Pnma (62)", "method": "Plane-wave PAW DFT in our DFT code, on a perfect, fully ordered crystal, which may really be disordered, or stable only at another pressure or temperature. The main method, r²SCAN, relaxed it at 0 K within its space group, and searched its primitive cell for a lower electronic or magnetic state. Its Fermi surface is in r²SCAN, PBEsol, LAK (the meta-GGA of Lebeda, Aschebrock and Kümmel), HSE06 and r²SCAN with spin–orbit coupling, all from that structure and any moments, with no further search. Spin–orbit coupling is left out unless it's named. The interpolated bands were cut into sheets at a row of energies, for a thermal mean at 295 K, and Chambers's formula was summed over the electrons' semiclassical orbits on them, without magnetic breakdown. Except in any section on phonons, the scattering isn't calculated. Every state is assumed to have either the same mean free path λ or the same relaxation time, whose size then cancels from the weak-field Hall coefficient. In PBEsol the sheets are the program's coarser ones, since the run with the usual ones failed. The Hall tensors for assumed scattering in PBEsol, at 295 K, and any bands' parts of them, come instead from further runs, in which our own code summed the weak-field limit of Chambers's formula over the sheets' triangles, with no orbits. Those sheets were cut at the usual accuracy.", "definitions": "The Hall tensor R is that of E = (R B) × J, and is negative for electrons. Its mean is a third of its trace. The Hall density is 1/|eR|, from that mean, and counts the carriers only for a single round pocket. ρλ is the resistivity times an equal path, and its mean is that of the mean conductivity. The Hall mobility is the size of the mean R over the mean resistivity, so in an anisotropic metal it mixes directions. It's left out where the anisotropy is extreme, or puts it above the mobility for every choice of axes. The ballistic conductance is per area of the named plane. x lies along a, y in the plane of a and b, and z at right angles to both.", "tests": "Our tests, as shares of a Hall tensor's largest component (or of 0.5e-10 m³/C, if that is more), for assumed scattering: in the main method, finer meshes and sheets moved about 4,000 metals' tensors at 0 K by a median 0.3%, about one in 100 by over 10%, and the worst by 56%. Our own sum over the triangles stands in for the orbits where the usual sheets failed, where ρλ differs over tenfold between directions, or where the tensors at 0 and 295 K lie very far apart. In PBEsol, VASP with BoltzTraP2 repeated 131 cells of up to 8 atoms within a median 2.5% for equal paths and 5% for equal times, though a tenth were over about 20% off, and the worst 73%. The finer settings moved the mean transverse magnetoresistance at 100 T nm by a median 0.3% of itself and up to 20%, where it's over 0.001%. HSE06's k-mesh is twice as coarse as the others', and neither it nor the phonons' meshes were tested.", "lab_check": "Our Hall coefficients missed their lab check, which was fixed beforehand for equal paths. In 15 nonmagnetic compounds at room temperature, two of them silicides and none an aluminide, the main method's differed from the measured ones by a median 59%, with one sign wrong, and 5 of 14 elements' signs were wrong too. For equal times the compounds' differed by 57%, with no sign wrong. With the phonons' own scattering they differed by 39%, with no sign wrong, in the 14 that gave a value. Most of the measurements are of films or were read off figures, and three doubtful ones were left out. Other studies of three of our worst misses, which we looked for only afterwards, differ from those used by up to tenfold and lie nearer to ours, so these figures may overstate our errors up to twofold.", "series": ["Crystals in Pnma with 4 Cd, 4 Sr and 4 X in the primitive cell: Hall coefficients"], "doubts": ["Some of these results are doubtful; see the notes after them."], "with_the_phonons'_scattering": "Its phonons weren't calculated, so its stability is unchecked too.", "Hall_coefficient_at_295_K_for_assumed_scattering_1e-10_m3_C": {"r²SCAN": {"equal_mean_free_paths": {"field along a": -21.7, "field along b": -37.6, "field along c": -28.7, "mean": -29.3}, "equal_relaxation_times": {"field along a": -5.45, "field along b": 22.2, "field along c": 6.4, "mean": 7.73}}, "PBEsol": {"equal_mean_free_paths": {"field along a": -9.83, "field along b": -17.1, "field along c": -2.31, "mean": -9.73}, "equal_relaxation_times": {"field along a": -3.48, "field along b": -3.43, "field along c": 7.61, "mean": 0.23}}, "LAK": {"equal_mean_free_paths": {"field along a": -63.5, "field along b": -47.8, "field along c": 9.93, "mean": -33.8}, "equal_relaxation_times": {"field along a": 143.0, "field along b": 113.0, "field along c": 198.0, "mean": 151.0}}, "HSE06": {"equal_mean_free_paths": {"field along a": -115.0, "field along b": -47.4, "field along c": -6.38, "mean": -56.4}, "equal_relaxation_times": {"field along a": -48.3, "field along b": 62.8, "field along c": 79.7, "mean": 31.4}}, "r²SCAN with spin–orbit coupling": {"equal_mean_free_paths": {"field along a": -65.7, "field along b": -42.3, "field along c": -20.0, "mean": -42.6}, "equal_relaxation_times": {"field along a": -98.0, "field along b": -18.9, "field along c": -2.85, "mean": -39.9}}}, "its_mean_for_equal_paths": {"sign": "All 5 methods with a value have it negative, though they share that assumption.", "range_across_methods_1e-10_m3_C": 46.7, "as_percent_of_their_mean_size": 140.0, "equal_times_give_the_opposite_sign_in": ["r²SCAN", "PBEsol", "LAK", "HSE06"]}, "from_that_mean": {"r²SCAN with spin–orbit coupling": {"sign": "as of electrons", "Hall_density_1e22_per_cm3": 0.146, "Hall_density_per_atom": 0.0375, "Hall_mobility_for_each_nm_of_path_cm2_V_s": 2.55}}, "by_band_in_r²SCAN_for_equal_paths": {"about": "The bands near the Fermi level, upwards in energy, but for those with next to no part. Two that a screw axis sticks together on a face of the zone count as one.", "bands": [{"percent_of_the_conductivity": 44.4, "part_of_the_mean_Hall_coefficient_1e-10_m3_C": 102.0}, {"percent_of_the_conductivity": 55.6, "part_of_the_mean_Hall_coefficient_1e-10_m3_C": -131.0}]}, "magnetoresistance": {"about": "The rise of the resistivity in a field, in % and to no finer than 0.001, for equal paths. It depends only on the field times the path. A mean is over fields and currents along x, y and z. These values have no lab check.", "transverse_mean": {"r²SCAN": {"100 T nm": 6.8, "1000 T nm": 180.0}, "PBEsol": {"100 T nm": 5.4, "1000 T nm": 120.0}, "LAK": {"100 T nm": 7.8, "1000 T nm": 230.0}, "HSE06": {"100 T nm": 8.0, "1000 T nm": 220.0}, "r²SCAN with spin–orbit coupling": {"100 T nm": 6.5, "1000 T nm": 180.0}}, "longitudinal_mean": {"r²SCAN": {"100 T nm": 2.4, "1000 T nm": 20.0}, "PBEsol": {"100 T nm": 1.6, "1000 T nm": 16.0}, "LAK": {"100 T nm": 2.0, "1000 T nm": 13.0}, "HSE06": {"100 T nm": 2.6, "1000 T nm": 17.0}, "r²SCAN with spin–orbit coupling": {"100 T nm": 1.8, "1000 T nm": 15.0}}, "in_r²SCAN_at_100_T_nm": {"field along x": {"current along x": 1.1, "current along y": 8.0, "current along z": 9.2}, "field along y": {"current along x": 3.9, "current along y": 3.3, "current along z": 9.3}, "field along z": {"current along x": 3.2, "current along y": 7.2, "current along z": 2.8}}}, "Fermi_surface": {"r²SCAN": {"rho_lambda_1e-16_ohm_m2": {"along a": 235.0, "along b": 164.0, "along c": 121.0, "mean": 161.0}, "mean_speed_1e5_m_s": 3.88, "ballistic_conductance_1e15_S_m2": {"(001)": 0.0548, "(100)": 0.0353, "(010)": 0.0455, "(110)": 0.0434, "(101)": 0.0475, "(011)": 0.0486, "(111)": 0.0461}}, "PBEsol": {"rho_lambda_1e-16_ohm_m2": {"along a": 120.0, "along b": 75.7, "along c": 62.4, "mean": 79.9}, "mean_speed_1e5_m_s": 4.04, "ballistic_conductance_1e15_S_m2": {"(001)": 0.106, "(100)": 0.0663, "(010)": 0.0954, "(110)": 0.0908, "(101)": 0.0943, "(011)": 0.0996, "(111)": 0.0956}}, "LAK": {"rho_lambda_1e-16_ohm_m2": {"along a": 355.0, "along b": 239.0, "along c": 199.0, "mean": 250.0}, "mean_speed_1e5_m_s": 3.27, "ballistic_conductance_1e15_S_m2": {"(001)": 0.0341, "(100)": 0.0234, "(010)": 0.0308, "(110)": 0.0291, "(101)": 0.0301, "(011)": 0.0318, "(111)": 0.0303}}, "HSE06": {"rho_lambda_1e-16_ohm_m2": {"along a": 325.0, "along b": 236.0, "along c": 185.0, "mean": 236.0}, "mean_speed_1e5_m_s": 3.8, "ballistic_conductance_1e15_S_m2": {"(001)": 0.0363, "(100)": 0.025, "(010)": 0.0316, "(110)": 0.0302, "(101)": 0.0322, "(011)": 0.033, "(111)": 0.0317}}, "r²SCAN with spin–orbit coupling": {"rho_lambda_1e-16_ohm_m2": {"along a": 228.0, "along b": 173.0, "along c": 129.0, "mean": 167.0}, "mean_speed_1e5_m_s": 3.65, "ballistic_conductance_1e15_S_m2": {"(001)": 0.0515, "(100)": 0.0353, "(010)": 0.0439, "(110)": 0.0417, "(101)": 0.0464, "(011)": 0.0464, "(111)": 0.0442}}}, "at_0_K": {"Hall_coefficient_1e-10_m3_C": {"r²SCAN": {"equal_mean_free_paths": {"field along a": -20.3, "field along b": -61.1, "field along c": -60.4, "mean": -47.3}, "equal_relaxation_times": {"field along a": -24.0, "field along b": 0.431, "field along c": -19.0, "mean": -14.2}}, "PBEsol": {"equal_mean_free_paths": {"field along a": 3.87, "field along b": -18.6, "field along c": -14.3, "mean": -9.67}, "equal_relaxation_times": {"field along a": 9.81, "field along b": -4.55, "field along c": 1.96, "mean": 2.41}}, "LAK": {"equal_mean_free_paths": {"field along a": -142.0, "field along b": -128.0, "field along c": -97.2, "mean": -122.0}, "equal_relaxation_times": {"field along a": 119.0, "field along b": 44.5, "field along c": 172.0, "mean": 112.0}}, "HSE06": {"equal_mean_free_paths": {"field along a": -234.0, "field along b": -120.0, "field along c": -110.0, "mean": -155.0}, "equal_relaxation_times": {"field along a": -194.0, "field along b": -27.8, "field along c": 22.3, "mean": -66.5}}, "r²SCAN with spin–orbit coupling": {"equal_mean_free_paths": {"field along a": -121.0, "field along b": -81.0, "field along c": -53.6, "mean": -85.3}, "equal_relaxation_times": {"field along a": -181.0, "field along b": -55.4, "field along c": -23.1, "mean": -86.6}}}, "largest_change_of_a_component_with_finer_meshes_and_sheets_in_r²SCAN": {"equal_mean_free_paths": {"1e-10_m3_C": 0.48, "percent_of_the_largest_component": 0.8}, "equal_relaxation_times": {"1e-10_m3_C": 0.63, "percent_of_the_largest_component": 2.6}}}, "copper_calculated_likewise": {"Hall_coefficient_at_295_K_1e-10_m3_C": {"with_the_phonons'_scattering": {"r²SCAN": -0.399, "PBEsol": -0.389, "RPBE": -0.477}, "equal_mean_free_paths": {"r²SCAN": -0.357, "PBEsol": -0.358, "LAK": -0.35, "HSE06": -0.375}, "equal_relaxation_times": {"r²SCAN": -0.452, "PBEsol": -0.453, "LAK": -0.444, "HSE06": -0.472}}, "transverse_magnetoresistance_at_100_T_nm_percent": {"r²SCAN": 0.027, "PBEsol": 0.027, "LAK": 0.027, "HSE06": 0.028}}, "structure_in_r²SCAN": {"conventional_cell": {"lengths_A": [7.8482, 4.6468, 8.4302], "angles_deg": [90.0, 90.0, 90.0]}, "primitive_vectors_A": [[7.8482, 0.0, 0.0], [0.0, 4.6468, 0.0], [0.0, 0.0, 8.4302]], "fractional_sites": [["Sr", 0.0113, 0.25, 0.1918], ["Sr", 0.4887, 0.75, 0.6918], ["Sr", 0.9887, 0.75, 0.8082], ["Sr", 0.5113, 0.25, 0.3082], ["Cd", 0.1584, 0.25, 0.5711], ["Cd", 0.3416, 0.75, 0.0711], ["Cd", 0.8416, 0.75, 0.4289], ["Cd", 0.6584, 0.25, 0.9289], ["Ge", 0.2803, 0.25, 0.895], ["Ge", 0.2197, 0.75, 0.395], ["Ge", 0.7197, 0.75, 0.105], ["Ge", 0.7803, 0.25, 0.605]]}, "notes_on_the_results": {"doubts": ["In r²SCAN, LAK, HSE06 and r²SCAN with spin–orbit coupling its Fermi surface is small, so a slight shift of its bands or slight doping could change these values greatly.", "The mean Hall coefficient's sign depends on the scattering: r²SCAN's for equal paths is the opposite of that for equal times, and so may be wrong.", "In r²SCAN its bands' parts of the mean Hall coefficient for equal paths nearly cancel, so unequal scattering could change even its sign.", "In PBEsol the Hall tensor's terms change sharply with energy, which our row of energies may not resolve, so at 295 K it may be 10% off or more."]}, "run_times": ["r²SCAN relaxation of the crystal, with a search for lower electronic states, in our DFT code (12 atoms): 240 s on 32 vCPUs (Intel Xeon).", "r²SCAN Fermi sheets at 295 K, with their orbits in a magnetic field, in our DFT code (12 atoms): 404 s on 16 vCPUs (AMD EPYC 9755).", "r²SCAN Fermi sheets at 0 K, with their orbits in a magnetic field, in our DFT code, 2 runs (12 atoms): 68 to 104 s each on 16 vCPUs (AMD EPYC, Intel Xeon).", "PBEsol Fermi sheets at 295 K, with their orbits in a magnetic field, in our DFT code, in which at least one calculation stopped for want of memory: 86 s on 16 vCPUs (AMD EPYC).", "PBEsol Fermi sheets at 295 K, with their orbits in a magnetic field, in our DFT code (12 atoms): 52 s on 16 vCPUs (AMD EPYC).", "PBEsol Fermi sheets at 0 K, with their orbits in a magnetic field, in our DFT code (12 atoms): 125 s on 16 vCPUs (Intel Xeon).", "LAK Fermi sheets at 295 K, with their orbits in a magnetic field, in our DFT code (12 atoms): 112 s on 16 vCPUs (AMD EPYC).", "LAK Fermi sheets at 0 K, with their orbits in a magnetic field, in our DFT code (12 atoms): 89 s on 16 vCPUs (Intel Xeon).", "HSE06 Fermi sheets at 295 K, with their orbits in a magnetic field, in our DFT code (12 atoms): 132 s on 16 vCPUs (AMD EPYC).", "HSE06 Fermi sheets at 0 K, with their orbits in a magnetic field, in our DFT code (12 atoms): 62 s on 16 vCPUs (AMD EPYC).", "r²SCAN with spin–orbit coupling Fermi sheets at 295 K, with their orbits in a magnetic field, in our DFT code (12 atoms): 282 s on 16 vCPUs (AMD EPYC).", "r²SCAN with spin–orbit coupling Fermi sheets at 0 K, with their orbits in a magnetic field, in our DFT code (12 atoms): 90 s on 16 vCPUs (AMD EPYC).", "PBEsol Fermi sheets at 295 K, for the sum over their triangles, in our DFT code (12 atoms): 269 s on 16 vCPUs (AMD EPYC)."]}